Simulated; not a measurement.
{"formula": "C15H15Hf", "space_group": "P6_3/m", "property": "orbital make-up of the electronic states", "method": {"name": "r²SCAN+rVV10, with Löwdin's projections of the states", "program": "our DFT code", "known_error": "In our tests on 61 crystals, our DFT code and VASP agreed within 0.05 eV on a centre and 1 point on a share nine times in ten, but another choice of orbitals often changes a share by 10 to 60% of itself, and typically moves a centre by 0.1 eV, or by 0.3 for an early metal's d and 0.7 for a metal's p."}, "notes": ["Our DFT code projects the states on free atoms' orbitals, made orthogonal by Löwdin's method, and our own script averages over energy, so counts and shares are approximate.", "A shell's centre is the mean energy of the middle 80% of its filled states, over all its element's atoms, and its marks are the means around their 10% and 90% points. Its count includes its share of the bonds, so a formally empty shell has one too.", "Energies are from the valence-band top, and states are counted down to −12 eV, or −17 for Hf 5d and C 2p. A shell may have gaps between its marks, so its centre is a mean and needn't be a level. Weight in a distant band can pull a mark far out, and the centre too.", "The shares of the highest filled and the lowest empty state are means over any states that are degenerate with them. Those within 0.3 eV can differ, since a flatter band nearby can outweigh that state.", "The rest of the states lies in shells that aren't named, such as most elements' outer s, or in no orbital, as between the atoms. Most metals' empty p shells aren't projected on, so their neighbours' counts and shares take in part of that weight.", "These states are calculated without spin–orbit coupling, which would split Hf 5d.", "The remaining notes are on the crystal's structure and ground state.", "Without a U, the gap in r²SCAN+rVV10 of a compound with moments on an open d shell can be several times too narrow.", "r²SCAN+rVV10 can choose the wrong magnetic order, or give one to a crystal that really has none."], "caution": "The crystal's structure or ground state is in some doubt; see the notes after the results.", "values": {"filled_shells": {"Hf 5d": {"electrons_per_atom": 2.5, "centre_eV": -2.6, "lower_mark_eV": -10.3, "upper_mark_eV": 0.0}, "C 2p": {"electrons_per_atom": 3.1, "centre_eV": -6.42, "lower_mark_eV": -11.7, "upper_mark_eV": -2.5}, "H 1s": {"electrons_per_atom": 0.7, "centre_eV": -7.79, "lower_mark_eV": -10.5, "upper_mark_eV": -5.6}}, "shares_within_0.3_eV_of_the_valence_band_top_percent": {"Hf 5d": 70, "C 2p": 17, "H 1s": 1, "the rest": 13}, "shares_within_0.3_eV_of_the_conduction_band_bottom_percent": {"Hf 5d": 55, "C 2p": 31, "H 1s": 1, "the rest": 12}, "shares_of_the_highest_filled_state_percent": {"Hf 5d": 70, "C 2p": 17, "H 1s": 1, "the rest": 12}, "shares_of_the_lowest_empty_state_percent": {"Hf 5d": 50, "C 2p": 35, "H 1s": 1, "the rest": 13}, "other_spins_edge_below_the_valence_band_top_eV": 0.92, "other_spins_edge_above_the_conduction_band_bottom_eV": 1.16, "top_and_bottom_have_opposite_spins": true}, "structure": {"cell": {"a": 7.884, "c": 9.983}, "sites": [["Hf", "2c", "1/3", "2/3", 0.25], ["C", "6h", 0.121, 0.2948, 0.25], ["C", "12i", 0.0218, 0.4369, 0.6797], ["C", "12i", 0.1044, 0.7581, 0.1353], ["H", "6h", 0.2657, 0.036, 0.25], ["H", "12i", 0.0994, 0.5637, 0.6159], ["H", "12i", 0.1314, 0.8077, 0.0326]], "relaxed_in": "r²SCAN+rVV10", "starting_structure": "a measured one from the Crystallography Open Database"}, "ground_state": {"method": "r²SCAN+rVV10", "program": "our DFT code", "energy_above_hull_meV_per_atom": 200, "magnetic_order": "ferromagnetic", "kind_of_order_is_decided_in_this_method": false}, "notes_on_the_results": {"notes": ["The remaining notes are on the crystal's structure and ground state.", "Its volume ends 5% smaller than in the measured structure from which it began. The calculation leaves out thermal and zero-point expansion.", "The magnetic order is undecided, since the lowest states are too close to rank with confidence.", "The gap depends on the order: in r²SCAN+rVV10 and on the same k-points, another state, with opposed spins and no net moment, has a gap that is 0.08 eV wider."]}, "run_times": {"this_property": ["Our DFT code, r²SCAN+rVV10 single point with density of states (62 atoms, 48 k-points, 384-point k-mesh for the density of states, spin-polarised): 1.9 min on 16 vCPUs (Intel Xeon)."]}}